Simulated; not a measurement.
{"formula": "Fe6IrGe", "space_group": "P4/mmm", "property": "plasma frequency and Fermi velocity", "method": {"name": "r²SCAN", "program": "The DFT code and BoltzTraP2 26.3.1", "known_error": "In our tests on 28 metals, its plasma frequencies missed the measured ones by 13% in the median and were mostly too high, most of all in the magnets Fe and FeSn, at 1.7 and 2.6 times the measured."}, "notes": ["BoltzTraP2 interpolated the bands from 468 irreducible k-points. The sums over the Fermi surface are at 300 K, without spin–orbit coupling. The plasma frequency is Drude's, unscreened. All electrons are taken to have one mean free path λ, which isn't calculated. Correlations that make electrons heavier are left out.", "These are the figures of the magnetic order that is given, and can change much with that order.", "The remaining notes are on the crystal's structure and ground state.", "r²SCAN puts the magnetic metals Cr, Fe and Co too low in energy beside many of their compounds, so one that has been made can seem unstable, most of all where that element is among its competing phases.", "The magnetic orders were compared without spin–orbit coupling, which is strong on Ir, and can change which is lowest.", "r²SCAN can give a metal moments that are too large, or that the real one lacks, and can choose the wrong order."], "structure": {"cell": {"a": 4.152, "c": 5.831}, "sites": [["Fe", "1a", 0, 0, 0], ["Fe", "1d", 0.5, 0.5, 0.5], ["Fe", "4i", 0, 0.5, 0.2507], ["Ir", "1b", 0, 0, 0.5], ["Ge", "1c", 0.5, 0.5, 0]], "relaxed_in": "r²SCAN", "starting_structure": "a calculated one from the Open Quantum Materials Database"}, "values": {"plasma_frequency_eV": 4.75, "rms_fermi_velocity_1e5_m_per_s": 4.22, "resistivity_times_mean_free_path_1e-16_ohm_m2": 11.2, "lowest_plasma_frequency_eV": 4.74, "highest_plasma_frequency_eV": 4.78, "resistivity_times_mean_free_path_along_best_axis_1e-16_ohm_m2": 10.9, "resistivity_times_mean_free_path_along_worst_axis_1e-16_ohm_m2": 11.7, "spin_polarisation_of_current_percent": 65}, "ground_state": {"method": "r²SCAN", "program": "dft", "energy_above_hull_meV_per_atom": 50, "magnetic_order": "ferromagnetic"}, "notes_on_the_results": {"notes": ["The plasma frequency is 4.74 eV in the ab plane and 4.78 along c, with a root mean square of 4.75.", "The resistivity times λ is 10.9 × 10⁻¹⁶ Ω m² in the ab plane and 11.7 along c, with a harmonic mean of 11.2.", "The mean plasma frequency is 4.32 eV for the majority spin and 1.98 eV for the minority spin, which add in squares. In these sums the two spins have 0.20 and 0.41 states per eV and atom, with root-mean-square velocities of 6.76 and 2.14 × 10⁵ m/s. With one relaxation time, the current's spin polarisation is 65%, in favour of the majority spin."]}, "run_times": {"this_property": ["r²SCAN single point with band energies, 5 runs (8 atoms, 864 k-points, spin-polarised): from 14 s (bands at 84 k-points) to 25 s (bands at 320 k-points) on 16 vCPUs (AMD EPYC), summing to 1.7 min.", "BoltzTraP2, band interpolation and Boltzmann transport, 3 runs (8 atoms, 15 bands): from 14 s (84 irreducible k-points) to 17 s (468 irreducible k-points) on 4 vCPUs (AMD EPYC), summing to 46 s.", "Together these used 30 vCPU-minutes."]}}